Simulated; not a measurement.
{"formula": "Ni12Pd2Si7", "space_group": "P-6", "property": "band gap", "method": {"name": "HSE06, without phonons or spin–orbit coupling", "program": "dft", "known_error": "In our tests HSE06 closed several narrow gaps, of up to 0.3 eV, and an optical one of 0.75 eV. A zero can also be false where the real crystal has a lower symmetry."}, "structure": {"cell": {"a": 9.829, "c": 2.826}, "sites": [["Ni", "3j", 0.1153, 0.4076, 0], ["Ni", "3j", 0.4073, 0.2401, 0], ["Ni", "3k", 0.049, 0.7879, 0.5], ["Ni", "3k", 0.5165, 0.0997, 0.5], ["Pd", "1a", 0, 0, 0], ["Pd", "1d", "1/3", "2/3", 0.5], ["Si", "1e", "2/3", "1/3", 0], ["Si", "3j", 0.0873, 0.6239, 0], ["Si", "3k", 0.2447, 0.0423, 0.5]], "relaxed_in": "r²SCAN", "starting_structure": "a calculated one from the Alexandria database"}, "values": {"band_gap_eV": 0.0}, "ground_state": {"method": "r²SCAN", "program": "dft", "energy_above_hull_meV_per_atom": 47, "band_gap_eV": 0.0, "magnetic_order": "none"}, "run_times": {"this_property": ["HSE06 single point with band energies (21 atoms, 90 k-points, bands at 6 k-points): 2.0 min on 16 vCPUs (AMD EPYC)."]}}